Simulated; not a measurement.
{"formula": "Cu2TeS3", "space_group": "Cc", "property": "Raman spectrum", "method": {"name": "harmonic modes at Γ, from force constants, Born charges and Raman tensors by perturbation theory in r²SCAN, with Placzek's formula for a powder's areas at 532 nm and 300 K, off resonance", "program": "The DFT code, with our own scripts for the modes, their symmetries and their areas", "known_error": "In our tests on 40 insulators, half of 110 measured Raman lines were met within 1.4%, and nine in ten within 7%; the line of largest area was the one that is measured strongest in 8 of 10 crystals (whose spectra we took from memory), and no efficiency was set against a measured one."}, "notes": ["Strongest means of largest area. Widths aren't calculated, and a narrow line may stand taller.", "Only a few kinds of bond are examined in naming a mode's motion, so it may also stretch others.", "Polar modes are given at their transverse frequencies, with only the Raman area that is scattered within about 15 cm⁻¹ of those. Their longitudinal and oblique waves scatter at other frequencies, and are left out of the lines, the total and the shares.", "Copper's filled 3d levels lie too high in r²SCAN, which often makes the gap far too narrow, so the electrons' response may be several times too large.", "Stability away from Γ wasn't calculated.", "The values leave out spin–orbit coupling.", "The remaining notes are on the crystal's structure and ground state.", "r²SCAN puts Cu's and Ag's filled d levels too high, so such a compound's gap is typically 0.6 to 1.1 eV too narrow, and can close."], "caution": "Some of these results are doubtful; see the notes after them.", "structure": {"cell": {"a": 6.412, "b": 10.98, "c": 7.232, "beta": 108.11}, "sites": [["Cu", "4a", 0, 0.0588, 0], ["Cu", "4a", 0.0409, 0.2603, 0.5118], ["Te", "4a", 0.0145, 0.3691, 0.975], ["S", "4a", 0.3651, 0.058, 0.04], ["S", "4a", 0.4012, 0.3977, 0.1589], ["S", "4a", 0.4087, 0.281, 0.6783]], "relaxed_in": "r²SCAN", "starting_structure": "a calculated one from the Alexandria database"}, "values": {"lines_allowed_by_symmetry": 33, "strongest_line_cm-1": 325, "strongest_line_percent_of_area": 29, "strongest_line_efficiency_1e-9_per_cm_per_sr": 49000, "total_efficiency_1e-9_per_cm_per_sr": 170000, "lines": [{"frequency_cm-1": 45, "symmetry": "A″", "area_percent_of_strongest": null, "kinetic_energy_and_motion": "Te 57%, Cu 26%, S 17%"}, {"frequency_cm-1": 56, "symmetry": "A′", "area_percent_of_strongest": 2, "kinetic_energy_and_motion": "Cu 67%, Te 17%, S 15%"}, {"frequency_cm-1": 61, "symmetry": "A″", "area_percent_of_strongest": 3, "kinetic_energy_and_motion": "Cu 85%"}, {"frequency_cm-1": 63, "symmetry": "A′", "area_percent_of_strongest": 6, "kinetic_energy_and_motion": "Cu 66%, S 19%, Te 15%"}, {"frequency_cm-1": 77, "symmetry": "A″", "area_percent_of_strongest": 2, "kinetic_energy_and_motion": "Cu 61%, Te 30%"}, {"frequency_cm-1": 78, "symmetry": "A′", "area_percent_of_strongest": 9, "kinetic_energy_and_motion": "Cu 67%, Te 23%"}, {"frequency_cm-1": 81, "symmetry": "A″", "area_percent_of_strongest": 3, "kinetic_energy_and_motion": "Cu 79%, Te 16%"}, {"frequency_cm-1": 81, "symmetry": "A′", "area_percent_of_strongest": 7, "kinetic_energy_and_motion": "Cu 48%, Te 33%, S 18%"}, {"frequency_cm-1": 93, "symmetry": "A″", "area_percent_of_strongest": 1, "kinetic_energy_and_motion": "Cu 53%, Te 36%"}, {"frequency_cm-1": 93, "symmetry": "A′", "area_percent_of_strongest": 2, "kinetic_energy_and_motion": "Cu 61%, Te 23%, S 16%"}, {"frequency_cm-1": 107, "symmetry": "A′", "area_percent_of_strongest": 1, "kinetic_energy_and_motion": "Cu 76%, Te 17%"}, {"frequency_cm-1": 114, "symmetry": "A″", "area_percent_of_strongest": 2, "kinetic_energy_and_motion": "Cu 63%, S 22%, Te 16%"}, {"frequency_cm-1": 127, "symmetry": "A″", "area_percent_of_strongest": 1, "kinetic_energy_and_motion": "Cu 60%, S 25%"}, {"frequency_cm-1": 129, "symmetry": "A′", "area_percent_of_strongest": 1, "kinetic_energy_and_motion": "Cu 41%, Te 38%, S 21%"}, {"frequency_cm-1": 132, "symmetry": "A″", "area_percent_of_strongest": "<1", "kinetic_energy_and_motion": "Cu 50%, Te 43%"}, {"frequency_cm-1": 146, "symmetry": "A′", "area_percent_of_strongest": 19, "kinetic_energy_and_motion": "S 55%, Cu 30%, Te 15%"}, {"frequency_cm-1": 159, "symmetry": "A″", "area_percent_of_strongest": 5, "kinetic_energy_and_motion": "S 63%, Cu 34%"}, {"frequency_cm-1": 206, "symmetry": "A′", "area_percent_of_strongest": 15, "kinetic_energy_and_motion": "S 81%, Cu 17%; stretches Cu–S"}, {"frequency_cm-1": 210, "symmetry": "A″", "area_percent_of_strongest": 8, "kinetic_energy_and_motion": "S 74%, Cu 18%; stretches Cu–S"}, {"frequency_cm-1": 215, "symmetry": "A″", "area_percent_of_strongest": 2, "kinetic_energy_and_motion": "S 86%; stretches Cu–S"}, {"frequency_cm-1": 229, "symmetry": "A′", "area_percent_of_strongest": 10, "kinetic_energy_and_motion": "S 79%, Cu 17%; stretches Cu–S"}, {"frequency_cm-1": 238, "symmetry": "A′", "area_percent_of_strongest": 8, "kinetic_energy_and_motion": "S 77%, Cu 21%; stretches Cu–S"}, {"frequency_cm-1": 247, "symmetry": "A″", "area_percent_of_strongest": 1, "kinetic_energy_and_motion": "S 91%; stretches Cu–S"}, {"frequency_cm-1": 250, "symmetry": "A′", "area_percent_of_strongest": 6, "kinetic_energy_and_motion": "S 95%; stretches Cu–S"}, {"frequency_cm-1": 261, "symmetry": "A″", "area_percent_of_strongest": "<1", "kinetic_energy_and_motion": "S 91%; stretches Cu–S"}, {"frequency_cm-1": 267, "symmetry": "A′", "area_percent_of_strongest": 24, "kinetic_energy_and_motion": "S 83%; stretches Cu–S"}, {"frequency_cm-1": 287, "symmetry": "A″", "area_percent_of_strongest": 7, "kinetic_energy_and_motion": "S 92%; stretches Cu–S"}, {"frequency_cm-1": 296, "symmetry": "A″", "area_percent_of_strongest": 7, "kinetic_energy_and_motion": "S 88%; stretches Te–S"}, {"frequency_cm-1": 299, "symmetry": "A′", "area_percent_of_strongest": 29, "kinetic_energy_and_motion": "S 89%; stretches Te–S"}, {"frequency_cm-1": 307, "symmetry": "A′", "area_percent_of_strongest": 36, "kinetic_energy_and_motion": "S 88%; stretches Te–S"}, {"frequency_cm-1": 318, "symmetry": "A″", "area_percent_of_strongest": 24, "kinetic_energy_and_motion": "S 90%; stretches Te–S"}, {"frequency_cm-1": 325, "symmetry": "A′", "area_percent_of_strongest": 100, "kinetic_energy_and_motion": "S 91%; stretches Te–S"}, {"frequency_cm-1": 339, "symmetry": "A″", "area_percent_of_strongest": "<1", "kinetic_energy_and_motion": "S 90%; stretches Te–S"}], "optical_modes_by_where_symmetry_allows_them": {"Raman and infrared": "16A′ + 17A″"}, "mean_electronic_permittivity": 11.66}, "ground_state": {"method": "r²SCAN", "program": "dft", "energy_above_hull_meV_per_atom": 57, "magnetic_order": "none"}, "notes_on_the_results": {"notes": ["Its lines under 50 cm⁻¹ aren't counted among the strongest, in the shares or in the efficiencies. They lie close to the laser's own line, and their areas go nearly as the inverse square of an unsure frequency. As calculated, and in percent of the strongest line above 50 cm⁻¹, the area is under 1 at 45 cm⁻¹.", "In the vibration at 325 cm⁻¹, with the largest move of an atom taken as 0.1 Å, the first-order changes of length include −0.01 to +0.07 Å for Cu–S (2.27 to 2.40 Å long, and changing most at 2.27) and −0.11 to −0.03 Å for Te–S (2.39 to 2.44 Å long, and changing most at 2.39).", "For the three strongest lines above 50 cm⁻¹, the sites with at least 15% of the kinetic energy are: S1 (66%) and S2 (20%) in the A′ line at 325 cm⁻¹; S3 (66%) in the A′ line at 307 cm⁻¹; S2 (49%) and S1 (33%) in the A′ line at 299 cm⁻¹. An element's sites are numbered in the structure's order.", "With a least direct gap of only 1.11 eV in r²SCAN, the Raman strengths are rough, and in our test a gap of 1.2 eV gave ZnO the wrong strongest line. They grow fast as a gap narrows, so any error in the gap shows in them, and a laser of 2.33 eV that is near the real gap, or above it, gives other strengths, by resonance."]}, "run_times": {"this_property": ["r²SCAN DFPT Γ-point phonons, permittivity and Born charges with their ground state (12 atoms, 100 k-points, further k-points of its own for the field's response): 2.6 min on 16 vCPUs (Intel Xeon).", "r²SCAN DFPT Raman tensors and χ⁽²⁾ with their ground state (12 atoms, 4×4×4 k-mesh, 294-point k-mesh for the density and further k-points of its own for the field's response): 4.4 min on 16 vCPUs (AMD EPYC).", "Together these used 1.9 vCPU-hours."]}}